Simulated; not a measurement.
{"formula": "Hf4SnC3", "space_group": "P6_3/mmc", "property": "Mössbauer parameters", "of": {"nucleus": "119Sn"}, "method": {"name": "r²SCAN", "program": "dft", "known_error": "In our tests its isomer shifts missed 27 measured ones by 0.12 mm/s on average, and its splittings were typically a quarter off, and too large for tin(II)."}, "notes": ["The parameters are for atoms at rest. Velocities are for the γ ray of 23.87 keV. The splitting has the sign of eQVzz, for the excited level's tabulated quadrupole moment Q of −132 mb (Stone, IAEA, INDC(NDS)-0833, 2021).", "The isomer shift is against CaSnO₃ or SnO₂, from the density at the nucleus by a straight line that is fitted to the measured shifts of 27 sites. How well it ranks similar crystals hasn't been tested.", "Spin–orbit coupling is left out, which can move the gradients at and beside Hf and Sn. In our tests it moved some heavy elements' by next to nothing, and Bi's in Bi₂Se₃ by over half."], "values": {"sites": {"Sn": {"isomer_shift_mm_per_s": 2.0, "quadrupole_splitting_mm_per_s": 2.33, "Vzz_1e21_V_per_m2": -28.1, "asymmetry": 0, "Vzz_axis": "along c"}}}, "structure": {"cell": {"a": 3.318, "c": 25.023}, "sites": [["Hf", "4e", 0, 0, 0.154], ["Hf", "4f", "1/3", "2/3", 0.0512], ["Sn", "2c", "1/3", "2/3", 0.25], ["C", "2a", 0, 0, 0], ["C", "4f", "1/3", "2/3", 0.6086]], "relaxed_in": "r²SCAN", "starting_structure": "a calculated one from the Open Quantum Materials Database"}, "ground_state": {"method": "r²SCAN", "program": "dft", "energy_above_hull_meV_per_atom": 0, "magnetic_order": "none"}, "notes_on_the_results": {"notes": ["By Löwdin's projections, Sn's valence shell holds 1.40 s and 2.85 p electrons, of which the p orbital along the axis of Vzz holds 1.20 electrons, and the two across it 0.83 each on average. These counts move charge from anions to cations, so they compare only between sites with like neighbours, and to about 0.03 electron. In our tests such counts followed large changes of a gradient, but not always those of about 10%. In a few test crystals an s electron was worth about +3.6 mm/s of shift, and a p electron −0.4."]}, "run_times": {"this_property": ["r²SCAN single point with electric field gradients (16 atoms, 1,083 k-points): 15 s on 16 vCPUs (AMD EPYC).", "r²SCAN single point with electric field gradients (16 atoms, 450 k-points): 60 s on 4 vCPUs (Intel Xeon).", "r²SCAN single point (16 atoms, 450 k-points): 87 s on 4 vCPUs (Intel Xeon).", "Together these used 14 vCPU-minutes."]}}